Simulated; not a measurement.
{"formula": "Mg4AuIn", "space_group": "Pmmm", "property": "optical response and colour of a metal", "method": {"name": "r²SCAN", "program": "dft", "known_error": "In our tests on 21 metals, its reflectance near 633 nm missed the measured one by 4 percentage points in the median, but by 19 to 28 in copper, TiN and AuAl₂, and in an earlier test by 38 in VN."}, "notes": ["The spectrum is that of independent particles, without local fields or spin–orbit coupling. The free electrons' damping isn't calculated, but taken as 0.1 eV. The transitions between bands are smeared by 0.1 eV, and their lifetimes, which would smooth peaks and dips, are left out.", "A reflectance is a flat surface's at normal incidence, and the colour is that of its mirror reflection in daylight. They and ε are means over polarisations. The film is free-standing and has that mean ε, and the sunlight is AM1.5G. The sphere is far smaller than the wavelength, and a value for a range is a mean over photon energy.", "The lowest plasmon is taken as the first energy at which ε₁ rises through zero with an ε₂ under 2, or under 5 if that zero is sharp. The strongest peak of energy loss can lie far higher. Over 8 eV ε₁ often grazes zero, so the plasmon can be many eV wide, and another zero could have counted. Its energy hasn't been tested against measurement."], "structure": {"cell": {"a": 3.494, "b": 4.875, "c": 7.82}, "sites": [["Mg", "2q", 0, 0, 0.2772], ["Mg", "2t", 0.5, 0.5, 0.1843], ["Au", "1b", 0.5, 0, 0], ["In", "1g", 0, 0.5, 0.5]], "relaxed_in": "r²SCAN", "starting_structure": "a calculated one from the Alexandria database"}, "values": {"unscreened_plasma_energy_of_free_electrons_eV": 6.08, "least_unscreened_plasma_energy_over_polarisations_eV": 5.68, "polarisation_of_plasmon_and_onset": "along a", "lowest_plasmon_eV": 10.23, "interband_onset_eV": null, "reflectance_percent": {"450 nm": 73, "550 nm": 67, "633 nm": 62, "650 nm": 62}, "permittivity_at_633_nm": {"ε1": -5.5, "ε2": 26}, "interband_ε2": {"0.5 eV": 59, "0.75 eV": 31, "1 eV": 23, "1.25 eV": 16, "1.5 eV": 17, "2 eV": 26, "3 eV": 9.7, "5 eV": 2.1}, "plasmonic_quality_−ε1/ε2_at_633_nm": 0.21, "colour_CIELAB": {"L*": 85, "a*": 0, "b*": -5, "C*": 5}, "sunlight_absorbed_by_an_opaque_piece_percent": 29, "daylight_through_a_10_nm_film_percent": 16, "width_of_hyperbolic_range_eV": 0.0, "absorption_of_a_small_sphere_in_water_um2_per_um3": {"400 to 700 nm": 12, "700 to 1350 nm": 5.0}, "mean_interband_ε2_from_800_to_2500_nm": 26}, "ground_state": {"method": "r²SCAN", "program": "dft", "energy_above_hull_meV_per_atom": 89, "magnetic_order": "none"}, "notes_on_the_results": {"notes": ["The free electrons' plasma energy is 6.08 eV (6.5 along a, 5.7 along b and 6.0 along c). The plasmon is given for light polarised along a, where the crystal conducts best. With the transitions between bands, the lowest plasmon lies at 10.23 eV, where that polarisation's ε₁ rises through zero and ε₂, with the free electrons' part, is 0.50.", "Up to 8 eV, the mean ε₂ of the transitions between bands has a local peak of 27 at 1.8 eV. For light polarised along a, the ε₂ of the transitions between bands is already over 1 at 0.3 eV, the lowest energy that is looked at, so no onset is given. A clear window, in which it stays under 1 just above the plasmon, is looked for only where the plasmon lies under 5 eV.", "At 633 nm, depending on the polarisation, it reflects 58% along a, 62% along b and 65% along c, a contrast of 8 points by the unrounded values.", "Between 0.5 and 5 eV, a small sphere of it in water absorbs with its most prominent peak at 1.32 eV, where its cross-section for each volume is 8.4 μm² per μm³ and ε is −2.9 + 8.9i for the polarisation that absorbs most. By 5 eV that cross-section has risen further, to 240. The sphere's plasmon needs ε₁ near −3.5 and a small ε₂.", "From 1.35 eV to 1.79 eV, ε₁ is negative for one polarisation and positive for another. But to count as hyperbolic it has to be larger in size than ε₂ in both, and no such range is 0.05 eV wide. Within that stretch it comes nearest at 1.48 eV, where ε is −22 + 16i along a, −1.8 + 19i along b and 14 + 17i along c."]}, "run_times": {"this_property": ["r²SCAN single point with independent-particle optics (6 atoms, 432 k-points, 216-point k-mesh for the optics, 77 bands, k·p interpolation between the k-points): 67 s on 4 vCPUs (Intel Xeon)."]}}